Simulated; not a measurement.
{"formula": "Ca2IrO4", "space_group": "I4_1/acd", "property": "a calculation that gave no result", "of": {"calculation": "magnetocrystalline anisotropy", "settings": {"functional": "r2SCAN", "self-consistent": false}}, "method": {"name": "magnetocrystalline anisotropy, for the crystal as relaxed in r²SCAN", "program": "dft"}, "notes": ["The remaining notes are on the crystal's structure and ground state.", "Without a U, r²SCAN can turn an insulating oxide or halide with moments into a metal.", "The magnetic orders were compared without spin–orbit coupling, which is strong on Ir, and can change which is lowest.", "r²SCAN can give a metal moments that are too large, or that the real one lacks, and can choose the wrong order."], "caution": "The crystal's structure or ground state is in some doubt; see the notes after the results.", "structure": {"origin_choice": 2, "cell": {"a": 5.34, "c": 24.76}, "sites": [["Ca", "16d", 0, 0.25, 0.0491], ["Ir", "8a", 0, 0.25, 0.375], ["O", "16d", 0, 0.25, 0.2923], ["O", "16f", 0.1775, 0.4275, 0.125]], "relaxed_in": "r²SCAN", "starting_structure": "a guess, made by putting other elements into another crystal's structure, and relaxing or resizing it with learned potentials"}, "ground_state": {"method": "r²SCAN", "program": "dft", "energy_above_hull_meV_per_atom": 75, "magnetic_order": "ferromagnetic", "kind_of_order_is_decided_in_this_method": false}, "notes_on_the_results": {"notes": ["The anisotropy is not settled, since the spins' response to spin–orbit coupling could not be solved.", "The remaining notes are on the crystal's structure and ground state.", "Another structure of this formula, one from OQMD in space group Cmmm, lies 39 meV per atom below the crystal.", "Another structure of this formula, one from the Materials Project in space group P-62m, lies 32 meV per atom below the crystal.", "The magnetic order is undecided, since the lowest states are too close to rank with confidence.", "The Ir ions lie on a symmetry axis and, by a rough count from the net moment, may have their d level partly filled. Uniform strains that split it led to no clearly lower state, but no run started from a Jahn–Teller distortion that alternates from ion to ion. So r²SCAN could have missed a gap that needs such a distortion, or an order of the orbitals or charges.", "The ground state's Fermi level lies about 0.8 eV below a gap of about 1.3 eV, with 4 holes between them for every 28 atoms.", "Spin–orbit coupling takes the ground state's density of states at the Fermi level from 0.31 to 0.22 per eV per atom.", "Spin–orbit coupling takes the ground state's largest spin moment from 0.42 to 0.06 μB."]}, "run_times": {"this_calculation": ["r²SCAN single point with force-theorem magnetic anisotropy, stopped by an error (28 atoms, 147 k-points, spin-polarised): 58 s on 16 vCPUs (AMD EPYC)."]}}